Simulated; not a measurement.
{"formula": "YPdBi", "space_group": "F-43m", "property": "point defect", "of": {"defect": "Sn on Bi's site"}, "method": {"name": "r²SCAN supercell at one k-point, searched from several starting structures in PBEsol, corrected for its size, and set against HSE06's band edges", "program": "VASP 6.6.1, with our DFT code for the band edges and the permittivity, and pydefect 0.10.1 for the correction", "known_error": "Twenty-four acceptors' levels were 0.26 eV from measured ones on average, and mostly too deep; formation energies were 0.5 eV off for Schottky and Frenkel pairs, nearly all in halides, and a like calculation of neutral oxygen vacancies was 0.8 eV off."}, "notes": ["This method can miss carriers that trap themselves on low-spin Co in its oxides, so it may miss one on Pd here, and a shallow level may in truth be deep.", "Only the nearest neighbours are listed, so longer bonds may be left out.", "The remaining notes are on the crystal's structure and ground state.", "The ground state's two gaps alone don't show whether spin–orbit coupling has inverted the bands.", "Without spin–orbit coupling, the gap in r²SCAN of a compound of Pb, Bi or Po can be far wider than the real one, as it is in PbTe and Bi₂Te₃.", "With spin–orbit coupling a gap in r²SCAN is usually too narrow, unless the bands are inverted, so it needn't be nearer the real one than the gap without."], "caution": "Some of these results are doubtful; see the notes after them.", "structure": {"cell": {"a": 6.686}, "sites": [["Y", "4a", 0, 0, 0], ["Pd", "4c", 0.25, 0.25, 0.25], ["Bi", "4b", 0.5, 0.5, 0.5]], "relaxed_in": "r²SCAN", "starting_structure": "a calculated one from the Materials Project"}, "values": {"host_band_gap_eV": 0.3, "stable_charges": [0, -1], "transition_levels": [{"charges": "0/-1", "above_valence_band_eV": 0.01, "below_conduction_band_eV": 0.3, "kind": "shallow acceptor"}], "formation_energy_with_fermi_level_at_valence_band_top_eV": {"0": -0.29, "-1": -0.28}, "formation_energy_with_fermi_level_in_mid_gap_eV": -0.43, "growth_for_these_energies": {"favours_the_defect": "most", "chemical_potentials_from_elements_at_0_K_eV": {"Sn": -0.11, "Bi": -0.3}, "in_equilibrium_with": ["solid YPdSn from the Materials Project"]}}, "ground_state": {"method": "r²SCAN", "program": "our DFT code", "energy_above_hull_meV_per_atom": 0, "magnetic_order": "none"}, "notes_on_the_results": {"notes": ["Its formation energy is below zero at every Fermi level, so either the crystal takes up this defect in bulk, or a competing phase that would limit it isn't listed.", "Charges from +1 to −1 were calculated, in a supercell of 48 atoms whose images lie 11.6 Å apart. There, at one mean-value k-point, away from Γ, VASP relaxed six defect structures with PBEsol, and then, with r²SCAN, the best at each charge that the defect held. A relaxation stops, often at its first step in the second functional, once it is predicted to gain under 4 meV more in the first or 8 meV in the second, and that gain is counted. One that runs out of steps may have up to 50 meV left. The size correction (after Kumagai and Oba) uses a static permittivity of 19.9, from our DFT code's perturbation theory with r²SCAN. That functional gives this crystal a direct gap of only 0.18 eV, so the permittivity is a rough one, from a coarse k-mesh that avoids the points of high symmetry.", "Aligned by the mean electrostatic potential, HSE06's valence-band top lies 0.10 eV below r²SCAN's, and its conduction-band bottom 0.04 eV above r²SCAN's, whose gap is 0.17 eV with the supercell's settings. These values leave out spin–orbit coupling, which narrows the ground state's gap by 0.12 eV. Unless it is said below, a deep level stays put while those edges move, so its depth changes by that edge's shift.", "The level (0/−1) is shallow: no deeper state of its hole was found by a search that began in PBEsol, and a hydrogen-like model with a calculated band mass of 0.26 free-electron masses binds it by under 0.01 eV.", "At a charge of −1, it has 4 Pd at 2.85 Å and 6 Y at 3.30 Å, where Bi had 4 Pd at 2.90 Å and 6 Y at 3.34 Å."]}, "run_times": {"this_property": ["Our DFT code, r²SCAN single point (3 atoms, 5×5×5 k-mesh): 5 s on 4 vCPUs (AMD EPYC).", "Our DFT code, HSE06 single point with band energies, 4 runs (3 atoms, 6×6×6 k-mesh): from 14 s (bands at 1 k-point) to 19 s (bands at 2 k-points) on 16 vCPUs (AMD EPYC), summing to 68 s.", "Our DFT code, r²SCAN single point with band energies (3 atoms, 6×6×6 k-mesh, bands at 4 k-points): 6 s on 4 vCPUs (AMD EPYC).", "Our DFT code, r²SCAN DFPT permittivity and Born charges with their ground state (3 atoms, 5×5×5 k-mesh): 35 s on 4 vCPUs (AMD EPYC).", "Our DFT code, r²SCAN DFPT Γ-point phonons with their ground state (3 atoms, 5×5×5 k-mesh): 47 s on 4 vCPUs (AMD EPYC).", "pydefect, finite-size charge corrections, 5 runs: 2 s each on 4 vCPUs (Intel Xeon), summing to 10 s.", "Its runs, timed or not, include those on the perfect crystal, and any on an element, but not those behind its hull of competing phases."]}}